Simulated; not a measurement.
{"formula": "EuOsIrSi2", "space_group": "I-4m2", "property": "Mössbauer parameters", "of": {"nucleus": "189Os"}, "method": {"name": "r²SCAN", "program": "dft", "known_error": "These runs use the DFT code's usual PAW data, as the ground state did."}, "notes": ["The parameters are for atoms at rest. Velocities are for the γ ray of 36.2 keV. The coupling is eQVzz, for the ground level's tabulated quadrupole moment Q of +860 mb (Stone, IAEA, INDC(NDS)-0833, 2021).", "The hyperfine field rests on the calculated magnetic order, leaves out its orbital and dipolar parts, which can be as large, and isn't given as a value. It has hardly been tested at this nucleus, and may be several times off.", "The isomer shift is against a source of ¹⁸⁹Ir, from the density at the nucleus by a straight line that is fitted to the measured shifts of 5 sites. So few sites, none of them in an alloy, make the known error itself unsure, and three of them are complex ions, which we calculated in salts of our own choice. We haven't compared this nucleus's calculated couplings with measured ones.", "Spin–orbit coupling is left out, which can move the gradients at and beside Eu, Os and Ir. In our tests it moved some heavy elements' by next to nothing, and Bi's in Bi₂Se₃ by over half.", "The gradients are those of the magnetic state, whose order, uneven filling of the orbitals or slight distortion can give a site a gradient or an asymmetry that the structure's symmetry forbids.", "The remaining notes are on the crystal's structure and ground state.", "r²SCAN puts Eu's filled 4f levels too high, which narrows the gap of a compound of divalent Eu or closes it, and its volume can be 5% too small. It also binds trivalent Eu too weakly, by about 0.6 eV for each Eu atom beyond its usual error, in our test against measurement.", "r²SCAN can choose the wrong magnetic order in a metal."], "values": {"sites": {"Os": {"isomer_shift_mm_per_s": 0.22, "quadrupole_coupling_mm_per_s": 7.66, "Vzz_1e21_V_per_m2": 10.8, "asymmetry": 0, "Vzz_axis": "along c", "contact_hyperfine_field_T": null}}}, "structure": {"cell": {"a": 4.158, "c": 9.99}, "sites": [["Eu", "2a", 0, 0, 0], ["Os", "2c", 0, 0.5, 0.25], ["Ir", "2d", 0, 0.5, 0.75], ["Si", "4e", 0, 0, 0.3677]], "relaxed_in": "r²SCAN", "starting_structure": "a guess, made by putting other elements into another crystal's structure, and relaxing or resizing it with learned potentials"}, "ground_state": {"method": "r²SCAN", "program": "dft", "energy_above_hull_meV_per_atom": 0, "magnetic_order": "ferromagnetic"}, "notes_on_the_results": {"notes": ["At Os the calculation gives a contact hyperfine field of −11.2 T, counted as positive along the crystal's net spin moment.", "By Löwdin's projections in the DFT code, Os's d orbitals hold 7.24 electrons, and dxy + dx²−y² − (dxz + dyz)/2 − dz² is −0.18, with z along the axis of Vzz. These counts move charge from anions to cations, so they compare only between sites with like neighbours, and to about 0.03 electron. A positive imbalance makes Vzz more positive, but uneven p orbitals, which aren't counted, often outweigh it."]}, "run_times": {"this_property": ["r²SCAN single point with electric field gradients (5 atoms, 4,800 k-points, spin-polarised): 6.4 min on 4 vCPUs (Intel Xeon).", "r²SCAN single point with electric field gradients on a coarser k-mesh as a check (5 atoms, 2,025 k-points, spin-polarised): 2.1 min on 4 vCPUs (Intel Xeon).", "r²SCAN single point (5 atoms, 1,152 k-points, spin-polarised): 1.7 min on 4 vCPUs (Intel Xeon).", "Together these used 41 vCPU-minutes."]}}